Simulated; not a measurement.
{"formula": "Ag2Ge3Te4", "space_group": "C2/m", "property": "band gap under pressure", "method": {"name": "r²SCAN+rVV10, from cells of slightly less and more volume with the shape and atoms relaxed, at 0 K", "program": "dft", "known_error": "In our tests of r²SCAN on nine mostly stiff crystals without moments, the gap's dE/d ln V was on average 1.0 eV from the measured one and its dE/dP 7 meV per GPa, though a soft crystal's error per GPa can be many times that."}, "notes": ["The slopes leave out spin–orbit coupling, which can change them.", "The remaining notes are on the crystal's structure and ground state.", "r²SCAN+rVV10 puts Cu's and Ag's filled d levels too high, so such a compound's gap is typically 0.6 to 1.1 eV too narrow, and can close."], "caution": "Some of these results are doubtful; see the notes after them.", "values": {"gap_slope_with_pressure_meV_per_GPa": -97.8, "gap_slope_with_log_volume_eV": 3.03, "least_direct_gap_slope_with_log_volume_eV": null, "hydrostatic_bulk_modulus_GPa": 31.0}, "structure": {"cell": {"a": 13.888, "b": 4.369, "c": 9.815, "beta": 126.91}, "sites": [["Ag", "4i", 0.3046, 0, 0.6082], ["Ge", "2a", 0, 0, 0], ["Ge", "4i", 0.37, 0, 0.2276], ["Te", "4i", 0.0489, 0, 0.3427], ["Te", "4i", 0.3215, 0, 0.9119]], "relaxed_in": "r²SCAN+rVV10", "starting_structure": "a calculated one from the Alexandria database"}, "ground_state": {"method": "r²SCAN+rVV10", "program": "dft", "energy_above_hull_meV_per_atom": 101, "band_gap_eV": 0.38, "band_gap_with_spin_orbit_eV": 0.38, "magnetic_order": "none"}, "notes_on_the_results": {"notes": ["With 1% less and more volume (steps of 0.01 in ln V), and the shape and atoms relaxed, the pressure changes by +0.33 and −0.29 GPa, which is a bulk modulus of 31.0 GPa. Each 1% of volume changes a by 0.24%, b by 0.15% and c by 0.68%, and the angles too.", "The r²SCAN+rVV10 gap changes by −30 meV when squeezed and by +31 meV when stretched, so dE/d ln V is 3.03 eV and dE/dP is −97.8 meV per GPa.", "The least direct gap changes by −15 meV when squeezed and by +21 meV when stretched. Those make no single slope. The squeezed side alone gives a dE/d ln V of 1.47 eV and the stretched side 2.11, and neither counts as a result."]}, "run_times": {"this_property": ["r²SCAN+rVV10 relaxation in a fixed cell, 7 runs (9 atoms, 180 k-points): from 9 s (1 step) to 20 s (5 steps) on 16 vCPUs (AMD EPYC), summing to 2.0 min.", "r²SCAN+rVV10 single point with band energies, 3 runs (9 atoms, 108 k-points, bands at 61 k-points): 7 to 10 s each on 16 vCPUs (AMD EPYC), summing to 26 s.", "Together these used 39 vCPU-minutes."]}}